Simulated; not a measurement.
{"formula": "DyCuS2", "space_group": "Pnma", "property": "orbital make-up of the electronic states", "method": {"name": "r²SCAN, with Löwdin's projections of the states", "program": "our DFT code", "known_error": "In our tests on 61 crystals, our DFT code and VASP agreed within 0.05 eV on a centre and 1 point on a share nine times in ten, but another choice of orbitals often changes a share by 10 to 60% of itself, and typically moves a centre by 0.1 eV, or by 0.3 for an early metal's d and 0.7 for a metal's p."}, "notes": ["Our DFT code projects the states on free atoms' orbitals, made orthogonal by Löwdin's method, and our own script averages over energy, so counts and shares are approximate.", "A shell's centre is the mean energy of the middle 80% of its filled states, over all its element's atoms, and its marks are the means around their 10% and 90% points. Its count includes its share of the bonds, so a formally empty shell has one too.", "Energies are from the valence-band top, and states are counted down to −12 eV, or −17 for Dy 5d and S 3p. A shell may have gaps between its marks, so its centre is a mean and needn't be a level. Weight in a distant band can pull a mark far out, and the centre too.", "The shares of the highest filled and the lowest empty state are means over any states that are degenerate with them. Those within 0.3 eV can differ, since a flatter band nearby can outweigh that state.", "The rest of the states lies in shells that aren't named, such as most elements' outer s, or in no orbital, as between the atoms. Most metals' empty p shells aren't projected on, so their neighbours' counts and shares take in part of that weight.", "The d shell of Dy is wide enough to take in part of the neighbours' states, so its weight in the filled states can be too high.", "The remaining notes are on the crystal's structure and ground state.", "Dy is calculated as trivalent, with its 4f electrons held in the core, so their moment and levels are left out. Its PAW file is pslibrary's, regenerated with an added f projector that was set by agreement with VASP.", "r²SCAN puts Cu's and Ag's filled d levels too high, so such a compound's gap is typically 0.6 to 1.1 eV too narrow, and can close."], "values": {"filled_shells": {"Dy 5d": {"electrons_per_atom": 1.9, "centre_eV": null, "lower_mark_eV": null, "upper_mark_eV": -1.0}, "Cu 3d": {"electrons_per_atom": 9.7, "centre_eV": -1.86, "lower_mark_eV": -3.7, "upper_mark_eV": -0.7}, "S 3p": {"electrons_per_atom": 4.8, "centre_eV": -3.26, "lower_mark_eV": -5.1, "upper_mark_eV": -0.8}}, "shares_within_0.3_eV_of_the_valence_band_top_percent": {"S 3p": 50, "Cu 3d": 44, "Dy 5d": 3, "the rest": 2}, "shares_within_0.3_eV_of_the_conduction_band_bottom_percent": {"Dy 5d": 67, "S 3p": 10, "Cu 3d": 7, "the rest": 17}, "shares_of_the_highest_filled_state_percent": {"S 3p": 55, "Cu 3d": 43, "Dy 5d": 1, "the rest": 1}, "shares_of_the_lowest_empty_state_percent": {"Dy 5d": 66, "S 3p": 9, "Cu 3d": 6, "the rest": 18}}, "structure": {"cell": {"a": 13.418, "b": 3.94, "c": 6.237}, "sites": [["Dy", "4c", 0.1341, 0.25, 0.0013], ["Cu", "4c", 0.4567, 0.25, 0.1241], ["S", "4c", 0.2973, 0.25, 0.2564], ["S", "4c", 0.4608, 0.25, 0.7466]], "relaxed_in": "r²SCAN", "starting_structure": "a calculated one from the Materials Project"}, "ground_state": {"method": "r²SCAN", "program": "our DFT code", "energy_above_hull_meV_per_atom": 0, "magnetic_order_without_4f_moments": "none"}, "notes_on_the_results": {"notes": ["Part of Dy 5d lies far down, among the s bands, which pull its lower mark down to −12.4 eV, and can pull its centre too, which comes out at −4.14 eV, so neither is given as a value.", "The remaining notes are on the crystal's structure and ground state.", "The crystal's relaxation began in space group P2_12_12_1 with 16 atoms in the primitive cell, and ended within 0.03 Å of the higher symmetry of space group Pnma."]}, "run_times": {"this_property": ["Our DFT code, r²SCAN single point with density of states (16 atoms, 84 k-points, 630-point k-mesh for the density of states): 32 s on 16 vCPUs (AMD EPYC)."]}}